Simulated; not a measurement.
{"formula": "P2TeO6F2", "space_group": "P-3", "property": "refractive index and optical absorption", "method": {"name": "r²SCAN with spin–orbit coupling, by independent particles, with the shift that would give HSE06's gap without the coupling, and without excitons, local fields or phonons", "program": "dft", "known_error": "In our tests it missed 15 measured gaps of compounds of Tl, Pb or Bi by 0.4 eV on average, mostly too low, and eight refractive indices were 4% too high."}, "notes": ["Each transition is smeared by 0.1 eV, which limits how well an onset is placed.", "Local fields would lower the index and the absorption most for light polarised perpendicular to its layers. In our tests on four layered semiconductors, that index less the one within the layers was 0.2 to 0.6 too high, so a large birefringence may be half the real one, and a small one many times too small or of the wrong sign.", "The remaining notes are on the crystal's structure and ground state.", "The gap in r²SCAN+rVV10 is typically 20 to 30% too narrow, by our tests.", "With spin–orbit coupling a gap in r²SCAN+rVV10 is usually too narrow, so it needn't be nearer the real one than the gap without."], "values": {"refractive_index_at_long_wavelengths": 1.77, "electronic_permittivity": 3.13, "refractive_index_at_589_nm": 1.81, "refractive_index_at_589_nm_by_polarisation": {"across c": 1.83, "along c": 1.77}, "birefringence_at_long_wavelengths": 0.061, "birefringence_at_589_nm": 0.068, "abbe_number": 26, "onset_of_direct_absorption_at_1_per_μm_eV": 4.69, "onset_above_band_gap_eV": 0.0, "onset_of_direct_absorption_at_10_per_μm_eV": 4.78, "direct_absorption_at_589_nm_per_μm": 0, "efficiency_of_an_ideal_solar_cell_0.5_μm_thick_by_direct_absorption_percent": 0.0}, "structure": {"cell": {"a": 5.115, "c": 6.821}, "sites": [["P", "2d", "1/3", "2/3", 0.2451], ["Te", "1a", 0, 0, 0], ["O", "6g", 0.0611, 0.3679, 0.1848], ["F", "2d", "1/3", "2/3", 0.4712]], "relaxed_in": "r²SCAN+rVV10", "starting_structure": "a calculated one from the Alexandria database"}, "ground_state": {"method": "r²SCAN+rVV10", "program": "dft", "energy_above_hull_meV_per_atom": 24, "magnetic_order": "none"}, "notes_on_the_results": {"notes": ["Every transition is moved up by 0.80 eV, which without the coupling would make the least direct gap 5.07 eV, as in HSE06. The coupling narrows r²SCAN's least direct gap by 0.38 eV, to 3.89 eV, which the shift makes 4.69 eV. It narrows r²SCAN's band gap by 0.38 eV, and the same change turns the 5.07 eV in HSE06 into 4.69 eV.", "All polarisations reach 1 per μm together, at 4.69 eV.", "Up to 12 eV, the mean ε₂, smoothed, has 8 peaks, of which the lowest in energy and the most prominent are 3.2 at 5.1 eV, 4.2 at 5.9 eV, 3.3 at 8.1 eV and 2.9 at 8.9 eV.", "Without the coupling, by the same functional and shift, absorption would reach 1 per μm at 5.07 eV, which is at its band gap of 5.07 eV; the spread between polarisations would be 0.08 eV; the index at 589 nm would be 1.80; the Abbe number would be 27.1; a film's efficiency would be 0.0%.", "The onsets share the error of HSE06's gap. In our tests on crystals other than halides to which it gave 4 to 6 eV, HSE06 missed 14 measured band gaps by 0.4 eV on average, nearly always too narrow, and 28 edges of absorption by as much, either way."]}, "run_times": {"this_property": ["r²SCAN single point, 2 runs (11 atoms): 6 s (72 k-points) and 10 s (288 k-points) on 4 vCPUs (AMD EPYC).", "r²SCAN single point with band energies, 2 runs (11 atoms, 72 k-points): 6 s (bands at 4 k-points) and 8 s (bands at 68 k-points) on 4 vCPUs.", "HSE06 single point with band energies (11 atoms, 36 k-points, bands at 3 k-points): 9 s on 16 vCPUs (AMD EPYC).", "r²SCAN+SOC single point with band energies (11 atoms, 72 k-points, with a search for the band edges over many further k-points): 7 s on 16 vCPUs (AMD EPYC).", "r²SCAN+SOC single point with independent-particle optics (11 atoms, 81 k-points, 5,184-point k-mesh for the optics, 68 empty bands): 19 min on 16 vCPUs (AMD EPYC).", "r²SCAN single point with independent-particle optics (11 atoms, 81 k-points, 5,184-point k-mesh for the optics, 34 empty bands): 82 s on 16 vCPUs (AMD EPYC).", "r²SCAN single point with independent-particle optics (11 atoms, 150 k-points, 34 empty bands): 13 min on 4 vCPUs (AMD EPYC).", "Together these used 6.3 vCPU-hours."]}}